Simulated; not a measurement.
{"series": "Responses to fields and strains: AlN with 4 Mg on cation sites and 4 X on cation sites, in a cell of 48 formula units, as a film at +1% strain", "what_changes": "the element X", "about": "These values are gathered from the members' own records, and the series may have further members that aren't given here. A pair of members is compared in the methods that have both. The methods disagree on it if two put it in opposite orders, each by more than any stated margin, and it's otherwise too close to tell if one is within that margin. Signs are counted likewise. A percentage is null where the mean size is within the margin. Agreement between methods doesn't show that they're right.", "quantities": [{"quantity": "the wurtzite phase's static permittivity along c", "methods_and_checks": ["DFT, for one domain at 0 K, from structures that the learned potential PET-MAD proposed. Each functional has its own relaxations. Against measurements, the static permittivity of stress-free cells in r²SCAN+rVV10 had errors of −35 to +15% (9 values) in AlN and its alloys."], "members": [{"member": "Ti", "r²SCAN+rVV10": 11.29, "r²SCAN": 11.3, "PBEsol": 12.21, "LDA": 11.95}, {"member": "Zr", "r²SCAN+rVV10": 11.5, "r²SCAN": 11.52, "PBEsol": 12.41, "LDA": 12.11}, {"member": "Hf", "r²SCAN+rVV10": 11.12, "r²SCAN": 11.13, "PBEsol": 11.98, "LDA": 11.69}, {"member": "Si", "r²SCAN+rVV10": 9.5, "r²SCAN": 9.52, "PBEsol": 10.22, "LDA": 9.95}], "agreement": {"margin": 0.05, "all methods": {"on_each_member's_sign": {"agree": 4, "disagree": 0}, "on_each_pair's_order": {"agree": 6, "disagree": 0}}, "r²SCAN against r²SCAN+rVV10": {"on_each_member's_sign": {"agree": 4, "disagree": 0}, "on_each_pair's_order": {"agree": 6, "disagree": 0}, "mean_difference": 0.015, "mean_absolute_difference_as_percent_of_the_mean_size": 0.1, "mean_absolute_difference_in_changes_between_members_as_percent_of_their_mean_size": 0.6}, "PBEsol against r²SCAN+rVV10": {"on_each_member's_sign": {"agree": 4, "disagree": 0}, "on_each_pair's_order": {"agree": 6, "disagree": 0}, "mean_difference": 0.853, "mean_absolute_difference_as_percent_of_the_mean_size": 7.9, "mean_absolute_difference_in_changes_between_members_as_percent_of_their_mean_size": 10.5}, "LDA against r²SCAN+rVV10": {"on_each_member's_sign": {"agree": 4, "disagree": 0}, "on_each_pair's_order": {"agree": 6, "disagree": 0}, "mean_difference": 0.572, "mean_absolute_difference_as_percent_of_the_mean_size": 5.3, "mean_absolute_difference_in_changes_between_members_as_percent_of_their_mean_size": 10.9}}}, {"quantity": "the wurtzite phase's e33, in C/m²", "methods_and_checks": ["DFT, for one domain at 0 K, from structures that the learned potential PET-MAD proposed. Each functional has its own relaxations. Against measurements, the constants e of stress-free cells in r²SCAN+rVV10 had errors of −13 to +24% (14 values) in AlN and its alloys."], "members": [{"member": "Ti", "r²SCAN+rVV10": 2.08, "r²SCAN": 2.02, "PBEsol": 2.2, "LDA": 2.3}, {"member": "Zr", "r²SCAN+rVV10": 2.16, "r²SCAN": 2.1, "PBEsol": 2.28, "LDA": 2.38}, {"member": "Hf", "r²SCAN+rVV10": 2.16, "r²SCAN": 2.09, "PBEsol": 2.27, "LDA": 2.35}, {"member": "Si", "r²SCAN+rVV10": 1.69, "r²SCAN": 1.63, "PBEsol": 1.78, "LDA": 1.85}], "agreement": {"margin": 0.015, "all methods": {"on_each_member's_sign": {"agree": 4, "disagree": 0}, "on_each_pair's_order": {"agree": 5, "disagree": 0, "too_close_to_tell": 1}}, "r²SCAN against r²SCAN+rVV10": {"on_each_member's_sign": {"agree": 4, "disagree": 0}, "on_each_pair's_order": {"agree": 5, "disagree": 0, "too_close_to_tell": 1}, "mean_difference": -0.0625, "mean_absolute_difference_as_percent_of_the_mean_size": 3.1, "mean_absolute_difference_in_changes_between_members_as_percent_of_their_mean_size": 2.0}, "PBEsol against r²SCAN+rVV10": {"on_each_member's_sign": {"agree": 4, "disagree": 0}, "on_each_pair's_order": {"agree": 5, "disagree": 0, "too_close_to_tell": 1}, "mean_difference": 0.11, "mean_absolute_difference_as_percent_of_the_mean_size": 5.4, "mean_absolute_difference_in_changes_between_members_as_percent_of_their_mean_size": 6.7}, "LDA against r²SCAN+rVV10": {"on_each_member's_sign": {"agree": 4, "disagree": 0}, "on_each_pair's_order": {"agree": 5, "disagree": 0, "too_close_to_tell": 1}, "mean_difference": 0.197, "mean_absolute_difference_as_percent_of_the_mean_size": 9.8, "mean_absolute_difference_in_changes_between_members_as_percent_of_their_mean_size": 14.1}}}, {"quantity": "the wurtzite phase's d33 with its plane clamped, in pm/V", "methods_and_checks": ["DFT, for one domain at 0 K, from structures that the learned potential PET-MAD proposed. Each functional has its own relaxations. Against measurements, the constants d of stress-free cells in r²SCAN+rVV10 had errors of −22 to +28% (9 values) in AlN and its alloys."], "members": [{"member": "Ti", "r²SCAN+rVV10": 7.38, "r²SCAN": 7.12, "PBEsol": 8.63, "LDA": 8.68}, {"member": "Zr", "r²SCAN+rVV10": 7.84, "r²SCAN": 7.58, "PBEsol": 9.16, "LDA": 9.17}, {"member": "Hf", "r²SCAN+rVV10": 7.82, "r²SCAN": 7.55, "PBEsol": 9.06, "LDA": 9.04}, {"member": "Si", "r²SCAN+rVV10": 5.05, "r²SCAN": 4.88, "PBEsol": 5.81, "LDA": 5.78}], "agreement": {"margin": 0.05, "all methods": {"on_each_member's_sign": {"agree": 4, "disagree": 0}, "on_each_pair's_order": {"agree": 5, "disagree": 0, "too_close_to_tell": 1}}, "r²SCAN against r²SCAN+rVV10": {"on_each_member's_sign": {"agree": 4, "disagree": 0}, "on_each_pair's_order": {"agree": 5, "disagree": 0, "too_close_to_tell": 1}, "mean_difference": -0.24, "mean_absolute_difference_as_percent_of_the_mean_size": 3.4, "mean_absolute_difference_in_changes_between_members_as_percent_of_their_mean_size": 3.4}, "PBEsol against r²SCAN+rVV10": {"on_each_member's_sign": {"agree": 4, "disagree": 0}, "on_each_pair's_order": {"agree": 5, "disagree": 0, "too_close_to_tell": 1}, "mean_difference": 1.14, "mean_absolute_difference_as_percent_of_the_mean_size": 16.3, "mean_absolute_difference_in_changes_between_members_as_percent_of_their_mean_size": 19.2}, "LDA against r²SCAN+rVV10": {"on_each_member's_sign": {"agree": 4, "disagree": 0}, "on_each_pair's_order": {"agree": 5, "disagree": 0, "too_close_to_tell": 1}, "mean_difference": 1.14, "mean_absolute_difference_as_percent_of_the_mean_size": 16.3, "mean_absolute_difference_in_changes_between_members_as_percent_of_their_mean_size": 21.3}}}, {"quantity": "the wurtzite phase's thickness coupling kt², in %", "methods_and_checks": ["DFT, for one domain at 0 K, from structures that the learned potential PET-MAD proposed. Each functional has its own relaxations. Against measurements, the coupling of stress-free cells in r²SCAN+rVV10 had errors of −4 to +94% (7 values) in AlN and its alloys."], "members": [{"member": "Ti", "r²SCAN+rVV10": 13.3, "r²SCAN": 12.6, "PBEsol": 15.0, "LDA": 15.9}, {"member": "Zr", "r²SCAN+rVV10": 14.3, "r²SCAN": 13.5, "PBEsol": 16.0, "LDA": 16.9}, {"member": "Hf", "r²SCAN+rVV10": 14.6, "r²SCAN": 13.8, "PBEsol": 16.2, "LDA": 17.0}, {"member": "Si", "r²SCAN+rVV10": 9.2, "r²SCAN": 8.6, "PBEsol": 10.3, "LDA": 10.8}], "agreement": {"margin": 0.15, "all methods": {"on_each_member's_sign": {"agree": 4, "disagree": 0}, "on_each_pair's_order": {"agree": 5, "disagree": 0, "too_close_to_tell": 1}}, "r²SCAN against r²SCAN+rVV10": {"on_each_member's_sign": {"agree": 4, "disagree": 0}, "on_each_pair's_order": {"agree": 6, "disagree": 0}, "mean_difference": -0.725, "mean_absolute_difference_as_percent_of_the_mean_size": 5.6, "mean_absolute_difference_in_changes_between_members_as_percent_of_their_mean_size": 4.1}, "PBEsol against r²SCAN+rVV10": {"on_each_member's_sign": {"agree": 4, "disagree": 0}, "on_each_pair's_order": {"agree": 6, "disagree": 0}, "mean_difference": 1.52, "mean_absolute_difference_as_percent_of_the_mean_size": 11.9, "mean_absolute_difference_in_changes_between_members_as_percent_of_their_mean_size": 11.0}, "LDA against r²SCAN+rVV10": {"on_each_member's_sign": {"agree": 4, "disagree": 0}, "on_each_pair's_order": {"agree": 5, "disagree": 0, "too_close_to_tell": 1}, "mean_difference": 2.3, "mean_absolute_difference_as_percent_of_the_mean_size": 17.9, "mean_absolute_difference_in_changes_between_members_as_percent_of_their_mean_size": 18.6}}}, {"quantity": "the wurtzite phase's C33, in GPa", "methods_and_checks": ["DFT, for one domain at 0 K, from structures that the learned potential PET-MAD proposed. Each functional has its own relaxations. Against measurements, the stiffness of stress-free cells in r²SCAN+rVV10 had errors of −16 to +14% (19 values) in AlN and its alloys."], "members": [{"member": "Ti", "r²SCAN+rVV10": 282.0, "r²SCAN": 284.0, "PBEsol": 255.0, "LDA": 265.0}, {"member": "Zr", "r²SCAN+rVV10": 276.0, "r²SCAN": 277.0, "PBEsol": 249.0, "LDA": 259.0}, {"member": "Hf", "r²SCAN+rVV10": 276.0, "r²SCAN": 277.0, "PBEsol": 250.0, "LDA": 260.0}, {"member": "Si", "r²SCAN+rVV10": 334.0, "r²SCAN": 334.0, "PBEsol": 306.0, "LDA": 320.0}], "agreement": {"margin": 1.5, "all methods": {"on_each_member's_sign": {"agree": 4, "disagree": 0}, "on_each_pair's_order": {"agree": 5, "disagree": 0, "too_close_to_tell": 1}}, "r²SCAN against r²SCAN+rVV10": {"on_each_member's_sign": {"agree": 4, "disagree": 0}, "on_each_pair's_order": {"agree": 5, "disagree": 0, "too_close_to_tell": 1}, "mean_difference": 1.0, "mean_absolute_difference_as_percent_of_the_mean_size": 0.3, "mean_absolute_difference_in_changes_between_members_as_percent_of_their_mean_size": 3.3}, "PBEsol against r²SCAN+rVV10": {"on_each_member's_sign": {"agree": 4, "disagree": 0}, "on_each_pair's_order": {"agree": 5, "disagree": 0, "too_close_to_tell": 1}, "mean_difference": -27.0, "mean_absolute_difference_as_percent_of_the_mean_size": 9.2, "mean_absolute_difference_in_changes_between_members_as_percent_of_their_mean_size": 3.3}, "LDA against r²SCAN+rVV10": {"on_each_member's_sign": {"agree": 4, "disagree": 0}, "on_each_pair's_order": {"agree": 5, "disagree": 0, "too_close_to_tell": 1}, "mean_difference": -16.0, "mean_absolute_difference_as_percent_of_the_mean_size": 5.5, "mean_absolute_difference_in_changes_between_members_as_percent_of_their_mean_size": 5.6}}}]}